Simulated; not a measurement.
{"title": "The residual resistivity of Ir (fcc) with Nb on sites of Ir, 12.0 for each 100 of all its sites", "composition, at.%": {"Ir": 88.0, "Nb": 12.0}, "the perfect crystal": "Ir (fcc), Fm-3m (225)", "series": ["The residual resistivity of Ir (fcc) with Nb on sites of Ir", "The residual resistivity of Ir (fcc) with defects, about 12 for each 100 of all the crystal's sites", "The residual resistivity of metals with Nb on sites of the host, about 12 for each 100 of all the crystal's sites"], "method": "The Kubo–Greenwood formula, summed by our own script on the levels and velocities of plane-wave PAW DFT in VASP 6.6.1, in r²SCAN, PBEsol and LDA, all on structures that PBEsol relaxed at 400 eV on 2×2×2 k-points. Each method has one self-consistent run on each cell, on 8 other inequivalent k-points, at 400 eV, with a Gaussian smearing of 0.1 eV and the PBE PAW datasets Nb_pv and Ir. The runs have no spin, and no moments were tried. A periodic cell conducts perfectly by itself, so each one's conductivity, as a mean over directions, was summed with an added scattering rate η of 0.1 to 0.5 eV (a Lorentzian's half width), and fitted to 1/(ρ + aη) + cη. The result is the cells' mean ρ, and the extrapolation is our own. The atoms are at rest, so it leaves out phonons, as well as grain boundaries, surfaces, spin–orbit coupling and localisation beyond the cell.", "structures found by": "Three supercells of different shapes each had 208 Ir sites. In each, 25 random Ir atoms were replaced by Nb. Each cell was shaken and relaxed on the learned potential PET-MAD, and PBEsol then relaxed its atoms and its cell. The disorder is frozen in, and wasn't annealed. We didn't calculate whether the crystal would hold so much, or would hold it in this form, so a real film may instead have other defects, clusters or a second phase.", "our tests": "We compared about 680 of our results with about 3 defects for each 100 sites, in PBEsol, with the dilute limit by another method and program, which they needn't match exactly. In hosts with ample carriers, about 530 defects with no spin gave a median of 0.99 times that limit, with four fifths between 0.78 and 1.22 times, and all between 0.3 and 2.5. Another 70 weak scatterers, whose limit is under 5 µΩ·cm, gave 0.8 to 2.3 times, and 34 that were run with spin 0.2 to 1.9. In semimetals and other hosts with few carriers, 46 gave 0.1 to 3.3 times. That leaves out the cases that we call unresolved and ten whose guests lay in another place, and no larger amount was compared. The functionals share these errors, so their spread is no bound on them.", "lab check": "This method narrowly passed its lab check on crystals. r²SCAN (or PBEsol, for three with moments) was off by a factor of 1.32 on average, where our limit for passing is 1.35, against the measured residual resistivities of 21 crystals with 2 to 26% of vacancies or solutes. It gave 0.6 to 1.3 times the measured value, but 3.5 times for one nitride whose perfect crystal is unstable. It put in the right order all ten pairs that differ only in amount, and whose measured values differ by over 20%. None had interstitials or exchanged atoms, and none was of NiAl, TiN, Ru, Mo, Rh or Ir.", "doubts": ["Spin–orbit coupling, which these values lack, raised the resistivity of a lone defect of their sort by 23% in our other runs."], "results": {"r²SCAN": {"the residual resistivity, in µΩ·cm": 35.0, "the same from each cell alone, µΩ·cm": [34.6, 36.5, 33.8], "the same from η of 0.2 to 0.6 eV, µΩ·cm": 35.8, "the same for the perfect crystal, which should give zero, µΩ·cm": 0.1, "states at the Fermi level, per eV and atom": 0.78, "the perfect crystal's states there": 0.81}, "PBEsol": {"the residual resistivity, in µΩ·cm": 33.7, "the same from each cell alone, µΩ·cm": [33.8, 34.8, 32.4], "the same from η of 0.2 to 0.6 eV, µΩ·cm": 34.5, "the same for the perfect crystal, which should give zero, µΩ·cm": 0.1, "states at the Fermi level, per eV and atom": 0.82, "the perfect crystal's states there": 0.84}, "LDA": {"the residual resistivity, in µΩ·cm": 33.2, "the same from each cell alone, µΩ·cm": [32.8, 34.8, 32.0], "the same from η of 0.2 to 0.6 eV, µΩ·cm": 34.0, "the same for the perfect crystal, which should give zero, µΩ·cm": 0.1, "states at the Fermi level, per eV and atom": 0.82, "the perfect crystal's states there": 0.84}}, "the methods' range, as % of their mean": 5, "the resistivity over the number of defects for each 100 of all the sites, µΩ·cm": {"r²SCAN": 2.9, "PBEsol": 2.8, "LDA": 2.8}, "each element's rough share of the states at the Fermi level within the atoms' spheres, in r²SCAN, %": {"Ir": 92, "Nb": 8}, "the relaxed cells, in PBEsol": {"density, g/cm³": 20.7, "the perfect crystal's density, g/cm³": 22.6, "swelling over the perfect crystal with as many sites, % by volume (unsure by 0.5 points or more)": 2.6, "the largest principal strain of any cell against the perfect crystal, at equal volumes, % (unsure by up to 2 points)": 0.1, "rms move of the atoms from their sites, Å": 0.05, "shortest and typical distance from an atom of the first element to the nearest of the second, Å": {"Nb–Nb": [2.73, 2.91], "Nb–Ir": [2.62, 2.66], "Ir–Ir": [2.65, 2.69]}}, "the first cell": {"vectors, Å": [[3.868, -9.673, 9.668], [3.87, -7.736, -11.601], [13.533, 5.799, -0.002]], "atoms, Å": [["Nb", 15.48, -13.61, -1.99], ["Nb", 19.34, -9.69, -1.92], ["Nb", 15.47, -11.48, -0.01], ["Nb", 7.79, -5.87, -9.66], ["Nb", 5.8, -9.66, -7.85], ["Nb", 11.61, -3.94, -7.7], ["Nb", 5.81, -11.64, -5.75], ["Nb", 15.45, -5.8, -1.93], ["Nb", 9.64, -13.46, 0.01], ["Nb", 5.79, -7.78, -5.79], ["Nb", 7.74, -9.66, -1.94], ["Nb", 13.55, -9.68, 3.86], ["Nb", 5.81, -5.82, -3.89], ["Nb", 9.71, -3.96, -1.98], ["Nb", 17.4, -3.86, 5.79], ["Nb", 19.31, -7.74, 3.85], ["Nb", 5.75, -3.9, -1.9], ["Nb", 7.65, -1.87, -1.98], ["Nb", 9.74, 0.08, -2.0], ["Nb", 3.86, -7.73, 0.02], ["Nb", 9.73, -1.94, 0.14], ["Nb", 9.59, -7.79, 5.8], ["Nb", 11.59, -5.81, 5.83], ["Nb", 13.61, -3.82, 5.82], ["Nb", 11.59, 3.87, -0.01], ["Ir", 17.35, -3.88, -9.67], ["Ir", 17.41, -5.82, -7.73], ["Ir", 17.37, -7.72, -5.79], ["Ir", 15.46, -11.58, -3.87], ["Ir", 17.38, -9.65, -3.86], ["Ir", 19.33, -7.74, -3.88], ["Ir", 17.36, -11.6, -1.96], ["Ir", 11.61, -5.79, -9.66], ["Ir", 13.52, -3.86, -9.65], ["Ir", 15.43, -1.97, -9.71], ["Ir", 9.65, -9.67, -7.71], ["Ir", 11.6, -7.76, -7.74], ["Ir", 13.55, -5.79, -7.72], ["Ir", 15.48, -3.89, -7.7], ["Ir", 9.66, -11.61, -5.8], ["Ir", 11.6, -9.65, -5.83], ["Ir", 13.52, -7.73, -5.79], ["Ir", 15.46, -5.84, -5.81], ["Ir", 17.37, -3.88, -5.82], ["Ir", 9.68, -13.53, -3.85], ["Ir", 11.6, -11.57, -3.91], ["Ir", 13.54, -9.67, -3.88], ["Ir", 15.46, -7.72, -3.9], ["Ir", 17.4, -5.82, -3.87], ["Ir", 9.65, -15.43, -1.92], ["Ir", 11.58, -13.57, -1.91], ["Ir", 13.52, -11.58, -1.91], ["Ir", 15.47, -9.63, -1.92], ["Ir", 17.39, -7.73, -1.92], ["Ir", 17.44, -9.65, 0.0], ["Ir", 19.37, -7.71, 0.0], ["Ir", 5.79, -7.72, -9.68], ["Ir", 9.68, -3.85, -9.69], ["Ir", 7.74, -7.78, -7.71], ["Ir", 9.71, -5.8, -7.74], ["Ir", 13.54, -1.94, -7.75], ["Ir", 15.45, 0.05, -7.75], ["Ir", 7.72, -9.7, -5.78], ["Ir", 9.69, -7.74, -5.82], ["Ir", 11.6, -5.83, -5.8], ["Ir", 13.6, -3.89, -5.82], ["Ir", 15.48, -1.89, -5.81], ["Ir", 7.76, -11.62, -3.86], ["Ir", 9.7, -9.66, -3.88], ["Ir", 11.61, -7.76, -3.83], ["Ir", 13.53, -5.81, -3.87], ["Ir", 15.46, -3.88, -3.83], ["Ir", 7.73, -13.5, -1.93], ["Ir", 9.74, -11.58, -1.94], ["Ir", 11.57, -9.67, -1.92], ["Ir", 13.56, -7.77, -1.94], ["Ir", 17.4, -3.87, -1.95], ["Ir", 7.74, -15.49, 0.02], ["Ir", 11.63, -11.6, 0.0], ["Ir", 13.54, -9.64, 0.02], ["Ir", 15.44, -7.73, -0.01], ["Ir", 17.41, -5.81, 0.01], ["Ir", 13.52, -11.63, 1.93], ["Ir", 15.48, -9.69, 1.97], ["Ir", 17.41, -7.73, 1.91], ["Ir", 3.84, -7.74, -7.74], ["Ir", 5.82, -5.8, -7.73], ["Ir", 7.74, -3.88, -7.71], ["Ir", 7.75, -5.8, -5.84], ["Ir", 9.72, -3.86, -5.81], ["Ir", 11.63, -1.96, -5.8], ["Ir", 13.55, 0.0, -5.84], ["Ir", 5.77, -9.66, -3.86], ["Ir", 7.79, -7.74, -3.9], ["Ir", 9.67, -5.81, -3.89], ["Ir", 11.62, -3.87, -3.88], ["Ir", 13.55, -1.95, -3.91], ["Ir", 15.46, -0.01, -3.87], ["Ir", 5.8, -11.6, -1.91], ["Ir", 9.7, -7.76, -1.91], ["Ir", 11.63, -5.8, -1.94], ["Ir", 13.54, -3.9, -1.94], ["Ir", 15.42, -1.99, -1.9], ["Ir", 7.74, -11.62, 0.0], ["Ir", 9.64, -9.68, 0.0], ["Ir", 11.59, -7.71, 0.02], ["Ir", 13.53, -5.83, -0.01], ["Ir", 15.44, -3.88, 0.04], ["Ir", 7.73, -13.55, 1.96], ["Ir", 9.68, -11.6, 1.92], ["Ir", 11.62, -9.67, 1.94], ["Ir", 13.56, -7.74, 1.93], ["Ir", 15.49, -5.82, 1.92], ["Ir", 17.4, -3.87, 1.94], ["Ir", 15.47, -7.71, 3.89], ["Ir", 17.4, -5.81, 3.87], ["Ir", 3.84, -5.81, -5.8], ["Ir", 5.78, -3.89, -5.83], ["Ir", 7.72, -1.93, -5.77], ["Ir", 3.85, -7.74, -3.85], ["Ir", 7.72, -3.86, -3.89], ["Ir", 9.7, -1.95, -3.86], ["Ir", 11.65, -0.02, -3.88], ["Ir", 13.56, 1.91, -3.87], ["Ir", 5.79, -7.72, -1.93], ["Ir", 7.73, -5.84, -1.91], ["Ir", 11.57, -1.91, -1.93], ["Ir", 13.57, 0.01, -1.92], ["Ir", 5.77, -9.67, 0.01], ["Ir", 7.72, -7.73, 0.0], ["Ir", 9.68, -5.81, 0.02], ["Ir", 11.62, -3.88, 0.01], ["Ir", 13.53, -1.95, 0.0], ["Ir", 15.45, -0.06, -0.01], ["Ir", 5.82, -11.57, 1.96], ["Ir", 7.76, -9.67, 1.91], ["Ir", 9.66, -7.76, 1.96], ["Ir", 11.57, -5.8, 1.96], ["Ir", 13.52, -3.88, 1.94], ["Ir", 15.46, -1.94, 1.94], ["Ir", 7.72, -11.6, 3.84], ["Ir", 9.67, -9.63, 3.85], ["Ir", 11.6, -7.69, 3.83], ["Ir", 13.54, -5.77, 3.84], ["Ir", 15.45, -3.84, 3.84], ["Ir", 13.53, -7.75, 5.78], ["Ir", 15.49, -5.82, 5.77], ["Ir", 3.89, -3.85, -3.89], ["Ir", 5.79, -1.92, -3.89], ["Ir", 7.75, -0.01, -3.92], ["Ir", 3.83, -5.78, -1.95], ["Ir", 11.62, 1.93, -1.94], ["Ir", 13.57, 3.88, -1.93], ["Ir", 5.8, -5.82, 0.01], ["Ir", 7.79, -3.86, -0.02], ["Ir", 11.64, -0.02, 0.01], ["Ir", 13.55, 1.96, 0.01], ["Ir", 5.78, -7.76, 1.93], ["Ir", 7.72, -5.8, 1.94], ["Ir", 9.67, -3.87, 1.93], ["Ir", 11.64, -1.92, 1.93], ["Ir", 13.56, 0.02, 1.93], ["Ir", 5.8, -9.68, 3.85], ["Ir", 7.73, -7.74, 3.87], ["Ir", 9.66, -5.82, 3.9], ["Ir", 11.6, -3.88, 3.87], ["Ir", 13.54, -1.93, 3.92], ["Ir", 15.47, 0.0, 3.87], ["Ir", 5.79, -11.6, 5.8], ["Ir", 7.72, -9.68, 5.81], ["Ir", 15.48, -1.91, 5.8], ["Ir", 11.59, -7.78, 7.73], ["Ir", 13.56, -5.82, 7.74], ["Ir", 15.5, -3.87, 7.72], ["Ir", 1.93, -3.88, -1.93], ["Ir", 3.85, -1.96, -1.95], ["Ir", 5.75, -0.01, -1.9], ["Ir", 3.85, -3.87, 0.02], ["Ir", 5.83, -1.98, 0.0], ["Ir", 7.73, -0.07, 0.0], ["Ir", 9.68, 1.89, 0.05], ["Ir", 3.86, -5.78, 1.92], ["Ir", 5.79, -3.87, 1.93], ["Ir", 7.74, -1.96, 1.93], ["Ir", 9.67, 0.0, 1.94], ["Ir", 11.6, 1.9, 1.94], ["Ir", 3.88, -7.72, 3.86], ["Ir", 5.82, -5.82, 3.85], ["Ir", 7.72, -3.88, 3.85], ["Ir", 9.65, -1.94, 3.86], ["Ir", 11.6, -0.07, 3.89], ["Ir", 5.84, -7.76, 5.79], ["Ir", 7.73, -5.77, 5.79], ["Ir", 9.66, -3.88, 5.79], ["Ir", 11.56, -1.98, 5.76], ["Ir", 5.78, -9.65, 7.75], ["Ir", 7.7, -7.71, 7.75], ["Ir", 9.64, -5.77, 7.71], ["Ir", 1.96, -1.95, -0.01], ["Ir", 3.86, -0.02, 0.01], ["Ir", 5.77, 1.94, -0.04], ["Ir", 1.91, -3.87, 1.96], ["Ir", 3.86, -1.94, 1.95], ["Ir", 5.8, 0.0, 1.94], ["Ir", 3.87, -3.85, 3.89], ["Ir", 3.91, -5.8, 5.78], ["Ir", 3.88, -7.71, 7.72], ["Ir", 3.89, -7.73, -11.59]]}, "run_times": ["relaxations with the learned potential PET-MAD, and not DFT, 4 runs (208 atoms): 18 to 32 s each on 4 vCPUs (AMD EPYC, Intel Xeon).", "PBEsol relaxation, in VASP, 4 runs (208 atoms): 1,807 to 5,430 s each on 32 vCPUs (AMD EPYC).", "r²SCAN single point with optical matrix elements, in VASP, 6 runs (208 atoms): 3,081 to 11,440 s each on 32 vCPUs (AMD EPYC, Intel Xeon).", "PBEsol single point with optical matrix elements, in VASP, 6 runs (208 atoms): 2,370 to 9,058 s each on 32 vCPUs (AMD EPYC, Intel Xeon).", "LDA single point with optical matrix elements, in VASP, 6 runs (208 atoms): 1,721 to 9,508 s each on 32 vCPUs (AMD EPYC, Intel Xeon)."]}